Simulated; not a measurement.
{"formula": "K2LiAlH6", "space_group": "R-3m", "property": "point defect", "of": {"defect": "Dy on Li's site"}, "method": {"name": "HSE06 supercell at one k-point, with the atoms held where r²SCAN left them after a search in PBEsol, and corrected for its size, with the 4f electrons of Dy held in the core, as many as Dy³⁺ has", "program": "VASP 6.6.1, with our DFT code for the band gap and the permittivities, and pydefect 0.10.1 for the correction", "known_error": "This sort of defect wasn't checked systematically, but donors' levels deeper than 0.1 eV were 0.3 eV from measured ones on average, and anion vacancies' 0.5 eV; any level at which the 4f shell of Dy gains or loses an electron is missing, and so is any charge that needs one."}, "notes": ["Charges from +2 to −2 were calculated, in a supercell of 60 atoms whose images lie 9.6 Å apart. There, at one mean-value k-point, away from Γ, VASP relaxed 22 defect structures with PBEsol, and then, with r²SCAN, the best at each charge that the defect held. A relaxation stops, often at its first step in the second functional, once it is predicted to gain under 4 meV more in the first or 8 meV in the second, and that gain is counted. One that runs out of steps may have up to 50 meV left. The size correction (after Kumagai and Oba) uses a static permittivity of 7.5 to 8.3 by axis.", "The 4f electrons of Dy are held in the core, so any band edge, level or trapping that they would bring is left out.", "Only the nearest neighbours are listed, so longer bonds may be left out.", "The remaining notes are on the crystal's structure and ground state.", "The gap in r²SCAN is typically 20 to 30% too narrow, by our tests."], "caution": "Some of these results are doubtful; see the notes after them.", "values": {"host_band_gap_eV": 3.69, "stable_charges": [2, 1, 0], "transition_levels": [{"charges": "+2/+1", "above_valence_band_eV": 2.11, "below_conduction_band_eV": 1.58}, {"charges": "+1/0", "above_valence_band_eV": 2.85, "below_conduction_band_eV": 0.83}]}, "structure": {"cell": {"a": 5.564, "c": 27.142}, "sites": [["K", "6c", 0, 0, 0.127], ["K", "6c", 0, 0, 0.2863], ["Li", "6c", 0, 0, 0.4075], ["Al", "3a", 0, 0, 0], ["Al", "3b", 0, 0, 0.5], ["H", "18h", 0.1445, 0.8555, 0.4608], ["H", "18h", 0.1512, 0.8488, 0.0372]], "relaxed_in": "r²SCAN", "starting_structure": "a calculated one from the Materials Project"}, "ground_state": {"method": "r²SCAN", "program": "our DFT code", "energy_above_hull_meV_per_atom": 0, "magnetic_order": "none"}, "notes_on_the_results": {"notes": ["VASP then ran HSE06 on four of the defect's structures and on the perfect cell, with the atoms held. Those are the states that were stable in r²SCAN or might become so, and the hybrid hasn't tested any other charge. The valence-band top is the perfect cell's highest level, moved by r²SCAN's step from its k-point to the true top, and the gap of 3.7 eV is HSE06's by our DFT code.", "As the Fermi level rises through the gap, the defect's charge goes from +2 to +1, then 0. (+2/+1) lies 2.11 eV above the valence-band top and 1.58 eV below the conduction-band bottom. (+1/0) lies 2.85 eV above the valence-band top and 0.83 eV below the conduction-band bottom. No negative state was found to be stable in the gap (though the crossing (0/−1) lies only 0.37 eV inside the conduction band).", "Counting from the valence-band top, the study from r²SCAN's energies, in the same gap, has (+2/+1) at 2.15 eV; (+1/0) at 2.93 eV.", "At a charge of +2, it has 6 H at 2.01 to 2.13 Å, where Li had 6 H at 2.01 Å, and lies 0.4 Å off the site. At a charge of +1, with one unpaired electron and 71% of the atoms' spin on one Dy, it has 6 H at 2.10 Å, where Li had 6 H at 2.01 Å. At a charge of 0, it has 6 H at 2.10 to 2.17 Å, where Li had 6 H at 2.01 Å.", "HSE06 often makes so wide a gap too narrow, by a few tenths of an eV or, in the widest, by over 2 eV, so levels may lie further from one edge or both than is given, and one just inside the true gap may be missed."]}, "run_times": {"this_property": ["Our DFT code, r²SCAN single point (20 atoms, 32 k-points): 5 s on 4 vCPUs (AMD EPYC).", "Our DFT code, HSE06 single point with band energies (20 atoms, 25 k-points, bands at 1 k-point): 47 s on 16 vCPUs (AMD EPYC).", "Our DFT code, r²SCAN single point with band energies (20 atoms, 108 k-points, bands at 4 k-points): 7 s on 4 vCPUs (AMD EPYC).", "Our DFT code, r²SCAN DFPT Γ-point phonons, permittivity and Born charges with their ground state (20 atoms, 32 k-points, further k-points of its own for the field's response): 18 s on 16 vCPUs (AMD EPYC).", "pydefect, finite-size charge corrections, 25 runs: 2 to 3 s each on 4 vCPUs (AMD EPYC), summing to 61 s.", "Its runs, timed or not, include those on the perfect crystal, and the semilocal search for the defect's structures."]}}